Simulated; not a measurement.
{"formula": "CaCu3O(PO4)3", "space_group": "P2_1/m", "property": "altermagnetism and spin splitting", "method": {"name": "r²SCAN", "program": "dft", "known_error": "Its classing of a given order agreed with a second analysis for all 137 antiferromagnets in our tests, and r²SCAN overstated the largest splitting by 40% in the one metal that we set against photoemission (Yang et al., arXiv:2405.12575)."}, "notes": ["These values belong to the calculated collinear order, which may well not be the real one, and another order would have others.", "The remaining notes are on the crystal's structure and ground state.", "r²SCAN can choose the wrong magnetic order, or give one to a crystal that really has none."], "caution": "The crystal's structure or ground state is in some doubt; see the notes after the results.", "structure": {"cell": {"a": 7.534, "b": 6.098, "c": 10.027, "beta": 101.3}, "sites": [["Ca", "2e", 0.345, 0.25, 0.8086], ["Cu", "2a", 0, 0, 0], ["Cu", "2e", 0.2992, 0.25, 0.2462], ["Cu", "2e", 0.7602, 0.25, 0.4281], ["P", "2e", 0.2283, 0.25, 0.491], ["P", "2e", 0.7065, 0.25, 0.1135], ["P", "2e", 0.762, 0.25, 0.7438], ["O", "2e", 0.0686, 0.25, 0.375], ["O", "2e", 0.1505, 0.25, 0.0834], ["O", "2e", 0.4037, 0.25, 0.4311], ["O", "2e", 0.5372, 0.25, 0.007], ["O", "2e", 0.636, 0.25, 0.25], ["O", "2e", 0.8477, 0.25, 0.6176], ["O", "2e", 0.9165, 0.25, 0.8739], ["O", "4f", 0.1793, 0.5413, 0.8871], ["O", "4f", 0.2368, 0.0563, 0.5935], ["O", "4f", 0.3591, 0.5522, 0.2435]], "relaxed_in": "r²SCAN", "starting_structure": "a calculated one from the Alexandria database"}, "values": {"is_altermagnet": true, "largest_spin_moment_within_a_sphere_μB": 0.95, "wave_type": "d", "mean_splitting_in_the_top_1_eV_of_filled_states_eV": 0.011, "mean_splitting_in_the_bottom_1_eV_of_empty_states_eV": 0.011, "largest_splitting_in_those_filled_states_eV": 0.079, "is_clearly_below_other_sorts_of_order": false, "best_other_order_less_best_altermagnet_meV_per_magnetic_atom": -0.2}, "ground_state": {"method": "r²SCAN", "program": "dft", "energy_above_hull_meV_per_atom": 105, "magnetic_order": "antiferromagnetic"}, "notes_on_the_results": {"notes": ["In the calculated order, spins are opposed in all of the Cu1–Cu1 pairs at 3.05 Å. An element's sites are numbered as they come in the structure. The real crystal's pattern can be another.", "It is an altermagnet, of d-wave type. No translation or inversion takes one spin's atoms to the other's, but a twofold screw rotation does. So the two spins' bands are split, with a sign that changes across two surfaces through Γ. Of the orders that were searched, the best that isn't an altermagnet lies within 4 meV per magnetic atom of it, which is too close to rank. That compares the best order of each sort on the structure and k-points of the search's rougher runs, and so leaves out what each gains by relaxing. An order that alternates from cell to cell is no altermagnet. For each of the 7 distinct ways to double the cell, the one that is most like this order was also run, with no atom moved from this order's own relaxed structure. The lowest of those, which alternates across the (1 0 −1) planes, lies within 4 meV per magnetic atom of it, which is too close to rank. The energy that is given for the best other order counts the lowest of the doubled cells too.", "The splittings leave out spin–orbit coupling, and are between each band and the same band of the other spin at its k-point. A mean splitting is over a mesh of 251 k-points that is skewed to keep off the planes where symmetry allows no splitting. The largest splitting found in the top 1 eV of the filled states is 0.079 eV, between −0.47 and −0.39 eV from the valence top, at a point near k = (0.22, 0.22, −0.56). Bands are paired in order of energy, which understates a splitting where they cross. Here k is in the reciprocal axes of the conventional cell.", "The remaining notes are on the crystal's structure and ground state.", "Started from a learned potential's guess instead, DFT relaxes the crystal into another form, with space group P2_1/m and 11.40 Å³ per atom, which is 13 meV per atom lower, and which the energy above the hull doesn't count.", "Against the structure on which the magnetic orders were first compared, the lowest one's relaxation shifts atoms by up to 0.07 Å.", "Without a U, the gap in r²SCAN of a compound with moments on an open d shell can be several times too narrow."]}, "run_times": {"this_property": ["r²SCAN single point with band energies (40 atoms, 240 k-points, bands at 125 k-points, spin-polarised): 6.0 min on 16 vCPUs (Intel Xeon).", "r²SCAN single point, 8 runs (spin-polarised): from 93 s (40 atoms, 96 k-points) to 6.2 min (80 atoms, 48 k-points) on 16 vCPUs (Intel Xeon), summing to 27 min.", "Together these used 8.7 vCPU-hours."]}}